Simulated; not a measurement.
{"formula": "Al7BN8", "space_group": "Cm", "property": "point defect", "of": {"defect": "Y on Al's site", "site": ["Al", "4b", 0.3422, 0.2446, 0.1726]}, "method": {"name": "DD-RSH-CAM supercell at one k-point, with the atoms relaxed from where r²SCAN left them after a search in PBEsol, and corrected for its size", "program": "VASP 6.6.1, with our DFT code for the band gap and the permittivities, and pydefect 0.10.1 for the correction", "known_error": "This sort of defect wasn't checked systematically, but donors' levels deeper than 0.1 eV were 0.4 eV from measured ones on average, and anion vacancies' 0.2 eV; those tests had no relaxation in the hybrid. This method failed a later check on impurities of many sorts, though it would have passed without the cases in Ge. It missed 6 of 24 measured levels, and we allowed at most a fifth. With each missed one put at a band edge, it was off by 19% of the gap on average, and a guess of mid-gap by 28%. That leaves out 82 more, which it hadn't settled or hadn't been run for. Of the 17 in hosts other than Ge it missed 3, and was off by 14%, against that guess's 25%."}, "notes": ["VASP then relaxed the perfect cell and eight of the defect's structures in DD-RSH-CAM, on the same lattice. The perfect cell's atoms moved by up to 0.01 Å, which gained 0.01 eV, and the defect's structures were given the same moves beforehand. The valence-band top is the perfect cell's highest level, moved by r²SCAN's step from its k-point to the true top. The gap of 5.96 eV is DD-RSH-CAM's by our DFT code on r²SCAN's structure, plus the 0.01 eV by which relaxing widened it at the cell's k-point. DD-RSH-CAM's share of exact exchange falls from 100% at short range to 23% at long range, which is the inverse of the crystal's electronic permittivity, and is half way between at 0.3 Å.", "The remaining notes are on the crystal's structure and ground state.", "The gap in r²SCAN is typically 20 to 30% too narrow, by our tests."], "caution": "Some of these results are doubtful; see the notes after them.", "structure": {"cell": {"a": 9.765, "b": 6.091, "c": 7.182, "beta": 132.7}, "sites": [["Al", "2a", 0, 0, 0], ["Al", "2a", 0.0951, 0, 0.6771], ["Al", "2a", 0.5158, 0, 0.004], ["Al", "4b", 0.2637, 0.2519, 0.5113], ["Al", "4b", 0.3422, 0.2446, 0.1726], ["B", "2a", 0.5887, 0, 0.6741], ["N", "2a", 0.3235, 0, 0.0039], ["N", "2a", 0.4203, 0, 0.6709], ["N", "2a", 0.7938, 0, 0.9766], ["N", "2a", 0.9055, 0, 0.6749], ["N", "4b", 0.0727, 0.2707, 0.5221], ["N", "4b", 0.1504, 0.2458, 0.1743]], "relaxed_in": "r²SCAN", "starting_structure": "an ordered model of a disordered alloy, made by putting other elements into a structure from the Materials Project or the Crystallography Open Database and relaxing it with the learned potential PET-OMat"}, "values": {"stable_charges": null, "transition_levels": null}, "ground_state": {"method": "r²SCAN", "program": "our DFT code", "energy_above_hull_meV_per_atom": 136, "magnetic_order": "none"}, "notes_on_the_results": {"notes": ["Charges from +4 to −2 were calculated, in a supercell of 96 atoms whose images lie 9.8 Å apart. There, at one mean-value k-point, away from Γ, VASP relaxed 115 defect structures with PBEsol, and then, with r²SCAN, the best at each charge that the defect held. A relaxation stops, often at its first step in the second functional, once it is predicted to gain under 4 meV more in the first or 8 meV in the second, and that gain is counted. One that runs out of steps may have up to 50 meV left. The size correction (after Kumagai and Oba) uses a static permittivity of 8.9 to 9.6 by axis. Each of three sites of Al had its own search through the charges. The numbers here are for the site Al5, on which the defect costs least in PBEsol at a charge of 0. Of the five sites that Al has, only three were calculated.", "The defect's levels aren't settled, since at a charge of +2 a run didn't finish or didn't settle. The study goes on without counting those runs of the defect, so none of the numbers below is settled.", "As the Fermi level rises through the gap, the defect's charge goes from +3 to +2, then 0, then −1, then −2. (+3/+2) lies 1.24 eV above the valence-band top and 4.73 eV below the conduction-band bottom. (+2/0) lies 1.81 eV above the valence-band top and 4.16 eV below the conduction-band bottom. It takes more than one electron at once (negative U), and there the charge +1 lies 0.11 eV higher. (0/−1) lies 5.11 eV above the valence-band top and 0.86 eV below the conduction-band bottom. (−1/−2) lies 5.37 eV above the valence-band top and 0.59 eV below the conduction-band bottom.", "Counting from the valence-band top, the study from r²SCAN's energies, in HSE06's gap of 5.1 eV, has (+3/+2) at 0.64 eV; (+2/+1) at 1.07 eV; (+1/0) at 1.23 eV; (0/−1) at 4.60 eV; (−1/−2) at 4.90 eV. That puts (+3/+2) 4.45 eV, (+2/+1) 4.02 eV, (+1/0) 3.85 eV, (0/−1) 0.49 eV and (−1/−2) 0.19 eV below HSE06's conduction-band bottom.", "At a charge of 0, it has 4 N at 2.12 to 2.19 Å, where Al had 4 N at 1.85 to 1.93 Å. At a charge of −1, with one unpaired electron and 51% of the atoms' spin on one Y and one N, it has 4 N at 2.15 to 2.21 Å, where Al had 4 N at 1.85 to 1.93 Å. At a charge of −2, it has 4 N at 2.17 to 2.22 Å, where Al had 4 N at 1.85 to 1.93 Å. At a charge of +2, it has 5 N at 2.16 to 2.52 Å, where Al had 4 N at 1.85 to 1.93 Å, and lies 0.3 Å off the site, and 2 N atoms have moved 1.1 to 1.3 Å off their sites, and two N have formed a bond of 1.56 Å. At a charge of +3, with one unpaired electron and 68% of the atoms' spin on one N, it has 5 N at 2.14 to 2.55 Å, where Al had 4 N at 1.85 to 1.93 Å, and lies 0.4 Å off the site, and one N atom has moved 1.6 Å off its site, and two N have formed a bond of 1.39 Å.", "The defect's own relaxation in DD-RSH-CAM gained 0.08 eV at +4, 0.15 eV at +3, 0.03 eV at +2, 0.19 eV at +1, 0.03 eV at 0, 0.04 eV at −1 and 0.03 eV at −2.", "At a charge of +2 the defect can capture an electron from the conduction-band bottom, which frees 4.05 eV. Its luminescence isn't settled, since its levels aren't, so these numbers are only for information. The atoms then move, by 7.6 amu^½ Å in mass-weighted distance, and give 2.91 eV to phonons, so the emission peaks at 1.14 eV. Of that relaxation, 0.14 eV is the correction for the cell's size, mostly for the ions' polarisation beyond it. The motion and its forces are only those within the cell. By the forces that set off that motion, the phonons' mean energy is 37 meV, and so the Huang–Rhys factor is 78. That makes the band 0.78 eV wide at half its height in the cold, and 0.99 eV at 300 K. The two states' parabolas cross 0.11 eV up, which is the classical barrier to capture without light. Any error in DD-RSH-CAM's gap passes into these energies. This capture is at the level (+2/+1), 1.92 eV above the valence-band top and 4.05 eV below the conduction-band bottom. That isn't among the levels above, since the state at a charge of +1 misses being stable by 0.11 eV where it comes nearest. In that state, with one unpaired electron and 59% of the atoms' spin on one N, it has 4 N at 2.15 to 2.25 Å, where Al had 4 N at 1.85 to 1.93 Å, and lies 0.3 Å off the site, and one N atom has moved 0.9 Å towards the defect's site.", "At a charge of +2 at least one starting structure didn't settle, or rearranged the whole cell, and is left out.", "The levels on the other sites are only for information, and are from r²SCAN's energies, counted from HSE06's valence-band top. On Al4 it costs 0.03 eV less in mid-gap, and has (+1/0) at 0.95 eV; (0/−2) at 4.83 eV. On Al3 it costs 0.20 eV more in mid-gap, and has (+1/0) at 0.80 eV; (0/−2) at 4.96 eV.", "An electron that might trap itself beside it wasn't sought. This Y has its usual valence at a charge of 0, so at −2 the last electrons may be trapped on the host's atoms beside it. This Y has no valence electron left to give once the defect's charge is 0, so at +2 the further holes are on the host's atoms. Only the nearest neighbours are listed, so longer bonds may be left out. An element's sites are numbered in the order in which the structure lists them.", "No functional gave this defect settled charges or levels, so there are none to compare.", "Across a series of dopants on Al's site in this crystal, r²SCAN, HSE06 and DD-RSH-CAM agree on the trend of the levels that all three give as values. Among 6 dopants, 19 pairs of those levels have the same charges and lie at least 5% of the gap apart in some functional, and all three put 19 of these pairs in the same order. That leaves out any level that one of them doesn't settle, on which they may agree less. On whether a dopant can turn positive, negative, both or neither anywhere in the gap, they agree for 6 of the 6 whose stable charges all three give."]}, "run_times": {"this_property": ["Our DFT code, r²SCAN DFPT permittivity and Born charges with their ground state (16 atoms, 4×4×4 k-mesh, further k-points of its own for the field's response): 8 s on 16 vCPUs (AMD EPYC).", "Our DFT code, RPA@r²SCAN dielectric matrix at one q-point with its ground state (16 atoms, 4 k-points, 655 empty bands, 150 eV screening cutoff): 11 s on 16 vCPUs (AMD EPYC).", "Our DFT code, DD-RSH-CAM single point (16 atoms, 32 k-points): 24 s on 16 vCPUs (AMD EPYC).", "Our DFT code, r²SCAN single point (16 atoms, 4×4×4 k-mesh): 10 s on 4 vCPUs (AMD EPYC).", "Our DFT code, HSE06 single point (16 atoms, 32 k-points): 18 s on 16 vCPUs (AMD EPYC).", "Our DFT code, r²SCAN single point with band energies (16 atoms, 108 k-points, bands at 4 k-points): 11 s on 4 vCPUs (AMD EPYC).", "Our DFT code, r²SCAN DFPT Γ-point phonons, permittivity and Born charges with their ground state (16 atoms, 4×4×4 k-mesh, further k-points of its own for the field's response): 24 s on 16 vCPUs (AMD EPYC).", "pydefect, finite-size charge corrections, 143 runs: 1 to 4 s each on 4 vCPUs, summing to 5.7 min.", "Its runs, timed or not, include those on the perfect crystal, and the semilocal search for the defect's structures."]}}